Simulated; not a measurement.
{"formula": "KAgPtF6", "space_group": "P-31c", "property": "refractive index and optical absorption", "method": {"name": "r²SCAN by independent particles, moved to HSE06's gap, without excitons, local fields, phonons or spin–orbit coupling", "program": "dft", "known_error": "In our tests on 54 crystals with direct gaps over 1.2 eV, it missed the refractive index measured below the gap by 3% on average, while Abbe numbers were about a quarter too high, and absorption near the edge was often only half the measured."}, "notes": ["If p, d or f levels of Pt form a band edge, spin–orbit coupling mixes them, which can brighten a weak or forbidden transition, though not one that parity forbids.", "If this gap lies between the filled and the empty d levels of Pt, excitations within that shell can absorb light far below it.", "The onsets share the error of HSE06's gap. We have no test on such crystals, and in our tests on nine compounds of Pd, Pt or Ir without moments, none an oxide, fluoride or chloride, HSE06 missed the measured gap by 0.3 eV on average, either way.", "Coordinates of k are in the reciprocal axes of the conventional cell.", "The remaining notes are on the crystal's structure and ground state.", "r²SCAN puts Cu's and Ag's filled d levels too high, so such a compound's gap is typically 1 to 2 eV too narrow, and can close."], "structure": {"cell": {"a": 6.241, "c": 8.06}, "sites": [["K", "2c", "1/3", "2/3", 0.25], ["Ag", "2b", 0, 0, 0], ["Pt", "2d", "2/3", "1/3", 0.25], ["F", "12i", 0.0792, 0.3998, 0.6159]], "relaxed_in": "r²SCAN", "starting_structure": "a calculated one from the Alexandria database"}, "values": {"refractive_index_at_long_wavelengths": 1.71, "electronic_permittivity": 2.91, "refractive_index_at_589_nm": 1.75, "refractive_index_at_589_nm_by_polarisation": {"across c": 1.76, "along c": 1.71}, "birefringence_at_long_wavelengths": 0.042, "birefringence_at_589_nm": 0.048, "abbe_number": 23, "onset_of_direct_absorption_at_1_per_μm_eV": 4.15, "onset_above_band_gap_eV": 0.2, "onset_of_direct_absorption_at_10_per_μm_eV": 4.29, "direct_absorption_at_589_nm_per_μm": 0, "efficiency_of_an_ideal_solar_cell_0.5_μm_thick_by_direct_absorption_percent": 0.0}, "ground_state": {"method": "r²SCAN", "program": "dft", "energy_above_hull_meV_per_atom": 36, "magnetic_order": "none"}, "notes_on_the_results": {"notes": ["Every transition is moved up by 1.54 eV, which makes the least direct gap 4.00 eV, as in HSE06. The band gap in HSE06 is 3.96 eV, and without phonons nothing is absorbed between the two.", "The transition across r²SCAN's least direct gap, at a point near k = (0.62, −0.29, 0.36), is forbidden or nearly so: its Kane energy 2|p|²/m is under 0.01 eV. No transition at that point up to 3.0 eV higher has a mean Kane energy of 1 eV.", "The polarisations' onsets lie close together: their spread, from where one reaches 1 per μm to where all do, is 0.03 eV.", "Up to 11 eV, the mean ε₂, smoothed by 0.1 eV, has peaks of 2.4 at 4.6 eV, 2.4 at 5.1 eV, 2.4 at 7.8 eV and 6.9 at 9.0 eV.", "Spin–orbit coupling, which is left out, narrows the band gap by 0.07 eV, but hardly changes the least direct one."]}, "run_times": {"this_property": ["HSE06 single point with band energies (18 atoms, 48 k-points, bands at 5 k-points): 49 s on 16 vCPUs (Intel Xeon).", "r²SCAN single point with independent-particle optics (18 atoms, 81 k-points, 155 bands, k·p interpolation between the k-points): 54 s on 4 vCPUs (Intel Xeon).", "r²SCAN single point with independent-particle optics (18 atoms, 81 k-points, 1 k-point for the optics, 37 empty bands): 17 s on 4 vCPUs (Intel Xeon).", "Together these used 18 vCPU-minutes."]}}